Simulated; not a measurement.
{"formula": "Y4Hf3O12", "space_group": "P-1", "property": "point defect", "of": {"defect": "Zr on Y's site", "site": ["Y", "2i", 0.1139, 0.1332, 0.4016]}, "method": {"name": "HSE06 supercell at one k-point, with the atoms held where r²SCAN left them after a search in PBEsol, and corrected for its size", "program": "VASP 6.6.1, with our DFT code for the band gap and the permittivities, and pydefect 0.10.1 for the correction"}, "notes": ["Only the nearest neighbours are listed, so longer bonds may be left out.", "The remaining notes are on the crystal's structure and ground state.", "The gap in r²SCAN is typically 20 to 30% too narrow, by our tests."], "caution": "Some of these results are doubtful; see the notes after them.", "values": {"host_band_gap_eV": 6.12, "stable_charges": null, "transition_levels": [{"charges": "+1/0", "above_valence_band_eV": 5.28, "below_conduction_band_eV": 0.83}, {"charges": "0/-2", "above_valence_band_eV": null, "below_conduction_band_eV": null}, {"charges": "-2/-3", "above_valence_band_eV": null, "below_conduction_band_eV": null}]}, "structure": {"cell": {"a": 6.336, "b": 6.432, "c": 12.714, "alpha": 99.26, "beta": 99.21, "gamma": 99.31}, "sites": [["Y", "2i", 0.1139, 0.1332, 0.4016], ["Y", "2i", 0.1909, 0.3888, 0.6822], ["Y", "2i", 0.2045, 0.3902, 0.1815], ["Y", "2i", 0.358, 0.6951, 0.9483], ["Hf", "2i", 0.1073, 0.1426, 0.9055], ["Hf", "2i", 0.3525, 0.6708, 0.4476], ["Hf", "2i", 0.4911, 0.9929, 0.7467], ["O", "2i", 0.0647, 0.8337, 0.9622], ["O", "2i", 0.0698, 0.4129, 0.8426], ["O", "2i", 0.0916, 0.8182, 0.4615], ["O", "2i", 0.0952, 0.4338, 0.343], ["O", "2i", 0.1796, 0.0545, 0.7165], ["O", "2i", 0.1851, 0.0328, 0.2039], ["O", "2i", 0.3132, 0.402, 0.028], ["O", "2i", 0.3287, 0.423, 0.534], ["O", "2i", 0.4223, 0.076, 0.9046], ["O", "2i", 0.4263, 0.7005, 0.2944], ["O", "2i", 0.4273, 0.6835, 0.7783], ["O", "2i", 0.476, 0.1161, 0.4106]], "relaxed_in": "r²SCAN", "starting_structure": "a guess, made by putting other elements into another crystal's structure, and relaxing or resizing it with learned potentials"}, "ground_state": {"method": "r²SCAN", "program": "our DFT code", "energy_above_hull_meV_per_atom": 10, "magnetic_order": "none"}, "notes_on_the_results": {"notes": ["Charges from +1 to −3 were calculated, in a supercell of 114 atoms whose images lie 9.7 Å apart. There, at one mean-value k-point, away from Γ, VASP relaxed 22 defect structures with PBEsol, and then, with r²SCAN, the best at each charge that the defect held. A relaxation stops, often at its first step in the second functional, once it is predicted to gain under 4 meV more in the first or 8 meV in the second, and that gain is counted. One that runs out of steps may have up to 50 meV left. The size correction (after Kumagai and Oba) uses a static permittivity of 17 to 21 by axis. Of three sites it is on the one that is lowest at a charge of +1, by 0.03 and 0.09 eV in PBEsol. Its other charges were started only there, and on another site its levels may differ. Of the four sites that Y has, only three were calculated.", "VASP then ran HSE06 on five of the defect's structures and on the perfect cell, with the atoms held. Those are the states that were stable in r²SCAN or might become so, with any other spin that lay lowest in PBEsol but that neither of the two could hold, and the hybrid hasn't tested any other charge. The valence-band top is the perfect cell's highest level, moved by r²SCAN's step from its k-point to the true top, and the gap of 6.1 eV is HSE06's by our DFT code. These values leave out spin–orbit coupling, which hardly changes the ground state's gap.", "The study in r²SCAN has these doubts. At a charge of −2, but for the move of the conduction-band bottom to HSE06's, electrons are bound hardly more deeply than in the perfect crystal, if at all, and may lie on the host. So that charge isn't counted. Whether a charge more negative than 0 is stable isn't known, since that turns on an energy that this method can't give. The hybrid ran only on its structures, so a level beside a charge of −2 isn't settled here either.", "As the Fermi level rises through the gap, the defect's charge seems to go from +1 to 0, then −2, then −3. (+1/0) lies 5.28 eV above the valence-band top and 0.83 eV below the conduction-band bottom. (0/−2) isn't settled, and came out 5.41 eV above the valence-band top and 0.71 eV below the conduction-band bottom. It takes more than one electron at once (negative U), and there the charge −1 lies 0.15 eV higher. (−2/−3) isn't settled, and came out 6.00 eV above the valence-band top and 0.12 eV below the conduction-band bottom.", "Counting from the valence-band top, the study from r²SCAN's energies, in the same gap, has (+1/0) at 5.23 eV; (0/−2) at 5.36 eV; (−2/−3) at 5.93 eV. Not all of that study's levels are settled.", "At a charge of +1, it has 7 O at 2.05 to 2.70 Å, where Y had 7 O at 2.20 to 2.62 Å. At a charge of 0, with one unpaired electron and 67% of the atoms' spin on one Zr, it has 6 O at 2.15 to 2.27 Å, where Y had 7 O at 2.20 to 2.62 Å (of which 1 O is now 2.92 Å away). At a charge of −2, with one unpaired electron and 66% of the atoms' spin on one Zr, it has 7 O at 2.11 to 2.45 Å, where Y had 7 O at 2.20 to 2.62 Å. At a charge of −3, it has 6 O at 2.11 to 2.30 Å, where Y had 7 O at 2.20 to 2.62 Å (of which 1 O is now 2.94 Å away).", "Where Zr has a partly filled d or f shell, its levels are less sure, since its structures and spins come from semilocal functionals, and a hybrid too can misplace such a shell. That near the conduction-band bottom, and at so high a charge, (−2/−3) may not lie in the gap at all, given the error of the correction for the cell's size.", "HSE06 often makes so wide a gap too narrow, by a few tenths of an eV or, in the widest, by over 2 eV, so levels may lie further from one edge or both than is given, and one just inside the true gap may be missed.", "The remaining notes are on the crystal's structure and ground state.", "The crystal lies 10 meV per atom above another structure of this formula, one from our own calculations in space group P-1 too but with its atoms arranged differently."], "on_the_method": {"known_error": "Twenty donors' levels were 0.13 eV from measured ones on average, but the eight deeper than 0.1 eV were 0.3 off and the worst 1.2."}}, "run_times": {"this_property": ["Our DFT code, r²SCAN single point (38 atoms, 24 k-points): 10 s on 16 vCPUs (AMD EPYC).", "Our DFT code, HSE06 single point with band energies (38 atoms, 12 k-points, bands at 6 k-points): 7.8 min on 16 vCPUs (AMD EPYC).", "Our DFT code, r²SCAN single point with band energies (38 atoms, 50 k-points, bands at 4 k-points): 20 s on 16 vCPUs (Intel Xeon).", "Our DFT code, r²SCAN DFPT Γ-point phonons, permittivity and Born charges with their ground state (38 atoms, 24 k-points, further k-points of its own for the field's response): 3.6 min on 16 vCPUs (AMD EPYC).", "pydefect, finite-size charge corrections, 28 runs: 2 to 4 s each on 4 vCPUs (AMD EPYC), summing to 72 s.", "Its runs, timed or not, include those on the perfect crystal, and the semilocal search for the defect's structures."]}}